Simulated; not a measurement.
{"formula": "MgSn3Te4", "space_group": "P4/mmm", "property": "Mössbauer parameters", "of": {"nucleus": "119Sn"}, "method": {"name": "r²SCAN+rVV10", "program": "dft", "known_error": "In our tests its isomer shifts missed 27 measured ones by 0.12 mm/s on average, and its splittings were typically a quarter off, and too large for tin(II)."}, "notes": ["The parameters are for atoms at rest. Velocities are for the γ ray of 23.87 keV. The splitting has the sign of eQVzz, for the excited level's tabulated quadrupole moment Q of −132 mb (Stone, IAEA, INDC(NDS)-0833, 2021). A site's number counts its element's sites in the structure's order.", "The isomer shift is against CaSnO₃ or SnO₂, from the density at the nucleus by a straight line that is fitted to the measured shifts of 27 sites. How well it ranks similar crystals hasn't been tested.", "Spin–orbit coupling is left out, which can move the gradients at and beside Sn and Te. In our tests it moved some heavy elements' by next to nothing, and Bi's in Bi₂Se₃ by over half."], "values": {"sites": {"Sn1": {"isomer_shift_mm_per_s": 3.56, "quadrupole_splitting_mm_per_s": -0.55, "Vzz_1e21_V_per_m2": 6.61, "asymmetry": 0, "Vzz_axis": "along c (towards a neighbouring Te)"}, "Sn2": {"isomer_shift_mm_per_s": 3.47, "quadrupole_splitting_mm_per_s": 0.04, "Vzz_1e21_V_per_m2": -0.52, "asymmetry": 0, "Vzz_axis": "along c (towards a neighbouring Te)"}}, "mean_isomer_shift_mm_per_s": 3.5}, "structure": {"cell": {"a": 4.432, "c": 12.427}, "sites": [["Mg", "1a", 0, 0, 0], ["Sn", "1b", 0, 0, 0.5], ["Sn", "2h", 0.5, 0.5, 0.2464], ["Te", "1c", 0.5, 0.5, 0], ["Te", "1d", 0.5, 0.5, 0.5], ["Te", "2g", 0, 0, 0.2389]], "relaxed_in": "r²SCAN+rVV10", "starting_structure": "a calculated one from the Alexandria database"}, "ground_state": {"method": "r²SCAN+rVV10", "program": "dft", "energy_above_hull_meV_per_atom": 32, "magnetic_order": "none"}, "notes_on_the_results": {"notes": ["By Löwdin's projections, Sn1's valence shell holds 1.90 s and 1.92 p electrons, of which the p orbital along the axis of Vzz holds 0.59 electrons, and the two across it 0.66 each on average; Sn2's valence shell holds 1.86 s and 2.01 p electrons, of which the p orbital along the axis of Vzz holds 0.67 electrons, and the two across it 0.67 each on average. These counts move charge from anions to cations, so they compare only between sites with like neighbours, and to about 0.03 electron. In our tests an imbalance of under 0.2 electron followed the gradient poorly. In a few test crystals an s electron was worth about +3.6 mm/s of shift, and a p electron −0.4."]}, "run_times": {"this_property": ["r²SCAN+rVV10 single point with electric field gradients, 2 runs (8 atoms): 10 s (768 k-points) and 18 s (1,600 k-points) on 16 vCPUs (AMD EPYC).", "r²SCAN+rVV10 single point (8 atoms, 384 k-points): 24 s on 4 vCPUs (AMD EPYC).", "Together these used 9.1 vCPU-minutes."]}}